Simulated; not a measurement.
{"formula": "TiTa6Mo2", "space_group": "C2/m", "property": "plasma frequency and Fermi velocity", "method": {"name": "r²SCAN", "program": "The DFT code and BoltzTraP2 26.3.1", "known_error": "In our tests on 28 metals, its plasma frequencies missed the measured ones by 13% in the median and were mostly too high, most of all in the magnets Fe and FeSn, at 1.7 and 2.6 times the measured."}, "notes": ["BoltzTraP2 interpolated the bands from 2769 irreducible k-points. The sums over the Fermi surface are at 300 K, without spin–orbit coupling. The plasma frequency is Drude's, unscreened. All electrons are taken to have one mean free path λ, which isn't calculated. Correlations that make electrons heavier are left out."], "values": {"plasma_frequency_eV": 5.16, "rms_fermi_velocity_1e5_m_per_s": 4.26, "resistivity_times_mean_free_path_1e-16_ohm_m2": 8.23, "lowest_plasma_frequency_eV": 3.8, "highest_plasma_frequency_eV": 6.85, "resistivity_times_mean_free_path_along_best_axis_1e-16_ohm_m2": 4.75, "resistivity_times_mean_free_path_along_worst_axis_1e-16_ohm_m2": 14.5}, "structure": {"cell": {"a": 10.311, "b": 3.24, "c": 9.867, "beta": 108.57}, "sites": [["Ti", "2a", 0, 0, 0], ["Ta", "4i", 0.009, 0, 0.3294], ["Ta", "4i", 0.3238, 0, 0.1156], ["Ta", "4i", 0.3305, 0, 0.4348], ["Mo", "4i", 0.3339, 0, 0.7788]], "relaxed_in": "r²SCAN", "starting_structure": "a calculated one from the Alexandria database"}, "ground_state": {"method": "r²SCAN", "program": "dft", "energy_above_hull_meV_per_atom": 28, "magnetic_order": "none"}, "notes_on_the_results": {"notes": ["The plasma frequency is 6.85 eV along b, 4.31 at 6° from the normal to the ab plane and 3.80 at 6° from a, with a root mean square of 5.16. On their own k-mesh, these sums have 0.97 states per eV and atom at the Fermi level.", "The resistivity times λ is 4.75 × 10⁻¹⁶ Ω m² along b, 11.7 at 8° from c and 14.5 at 8° from the normal to the bc plane, with a harmonic mean of 8.23."]}, "run_times": {"this_property": ["r²SCAN single point with band energies, 8 runs (9 atoms, 288 k-points): from 10 s (bands at 320 k-points) to 27 s (bands at 1,384 k-points) on 16 vCPUs (AMD EPYC), summing to 2.2 min.", "BoltzTraP2, band interpolation and Boltzmann transport, 4 runs (9 atoms): from 4 s (11 bands, 132 irreducible k-points) to 38 s (12 bands, 2,769 irreducible k-points) on 4 vCPUs (AMD EPYC), summing to 55 s.", "Together these used 39 vCPU-minutes."]}}